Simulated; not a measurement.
{"formula": "(NH4)2Ni(H2P2O7)2·2H2O", "space_group": "P-1", "property": "magnetic ground state among collinear orders", "method": {"name": "r²SCAN+U+rVV10 (U = 2.4 eV on Ni)", "program": "dft", "known_error": "On oxides and halides with a U in our tests, it told rightly whether a magnet has a net moment or is an antiferromagnet in 158 of 184, missed measured ordered moments by 0.3 μB on average, and gave an order to 10 of 11 that really have none. Its competing phases and elements may have used any of our builds. Put on one zero, their energies agreed within 0.13 meV per atom in nine of ten, but about one magnetic run in fifty ended in another state."}, "notes": ["The moments are spins alone, and a site's is that within a sphere whose radius is about 0.4 of its atom's shortest bond.", "In our tests on oxides of divalent Mn or Ni, the gap in r²SCAN with a U was mostly too narrow, by up to 1.8 eV."], "caution": "Some of these results are doubtful; see the notes after them.", "structure": {"cell": {"a": 6.944, "b": 7.146, "c": 7.697, "alpha": 80.06, "beta": 68.91, "gamma": 87.64}, "sites": [["N", "2i", 0.4232, 0.7896, 0.1945], ["H", "2i", 0.1035, 0.2058, 0.6652], ["H", "2i", 0.123, 0.3402, 0.8029], ["H", "2i", 0.2493, 0.4756, 0.0424], ["H", "2i", 0.3215, 0.8921, 0.173], ["H", "2i", 0.3675, 0.6584, 0.1956], ["H", "2i", 0.4389, 0.79, 0.3225], ["H", "2i", 0.4031, 0.2165, 0.4385], ["H", "2i", 0.4348, 0.1827, 0.9114], ["Ni", "1a", 0, 0, 0], ["P", "2i", 0.1445, 0.2325, 0.2719], ["P", "2i", 0.2709, 0.7157, 0.7355], ["O", "2i", 0.0439, 0.2335, 0.7941], ["O", "2i", 0.097, 0.7301, 0.6403], ["O", "2i", 0.1829, 0.1096, 0.1215], ["O", "2i", 0.2078, 0.1528, 0.436], ["O", "2i", 0.2473, 0.5189, 0.8514], ["O", "2i", 0.2554, 0.4298, 0.176], ["O", "2i", 0.2616, 0.8786, 0.8372], ["O", "2i", 0.4659, 0.7321, 0.5506]], "relaxed_in": "r²SCAN+U+rVV10 (U = 2.4 eV on Ni)", "starting_structure": "a measured one from the Crystallography Open Database"}, "values": {"magnetic_order": "ferromagnetic", "kind_of_order_is_decided_in_this_method": false, "net_moment_μB_per_formula_unit": 2.0, "magnetisation_T": 0.066, "site_moments_μB": {"Ni": 1.74}, "list_of_orders": [{"order": "spins opposed in all of the Ni–Ni pairs at 6.94 Å, all at 7.15 Å and all at 7.70 Å", "energy_meV_per_magnetic_atom": -0.1}, {"order": "spins opposed in none of the Ni–Ni pairs at 6.94 Å, all at 7.15 Å and all at 7.70 Å", "energy_meV_per_magnetic_atom": -0.1}, {"order": "spins opposed in all of the Ni–Ni pairs at 6.94 Å, none at 7.15 Å and all at 7.70 Å", "energy_meV_per_magnetic_atom": 0.0}, {"order": "spins opposed in none of the Ni–Ni pairs at 6.94 Å, none at 7.15 Å and all at 7.70 Å", "energy_meV_per_magnetic_atom": 0.0}, {"order": "parallel spins", "energy_meV_per_magnetic_atom": 0}]}, "ground_state": {"method": "r²SCAN+U+rVV10", "program": "dft", "energy_above_hull_meV_per_atom": 0}, "notes_on_the_results": {"notes": ["By their coarse meshes of k-points, the list's energies can be several meV off.", "The lowest orders that were compared lie within 1 meV per magnetic atom of each other, so in this method the crystal would order only below about 10 K, if at all, unless other pairs of spins couple more strongly.", "Its volume ends 6% smaller than in the measured structure from which it began. The calculation leaves out thermal and zero-point expansion.", "The magnetic order is undecided, since the lowest states are too close to rank with confidence. One of them has opposed spins and no net moment, and the values are for another.", "No state is clearly lower than this one, of those found from nine collinear starts. The list's distances and energies, per Ni, are from rougher runs with fewer k-points, on the structure relaxed from parallel spins. With the full k-points, and relaxed only where that promised a gain, the best other state lies 0.1 meV per Ni lower. That is so slight that parallel spins are shown by convention. The gap depends on the order: in r²SCAN+U+rVV10 and on the same k-points, another state, with opposed spins and no net moment, has a gap that is 0.06 eV wider. The list leaves out further states, from 0.0 up."]}}